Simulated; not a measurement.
{"material": "amorphous SiO₂/largely crystalline HfO₂ with an oxide layer of Be, at 10.9×10¹⁴ cations/cm²", "family": "thinner and thicker dipole layers between amorphous silica and largely crystalline hafnia", "design": {"dopant": "Be", "codopant": null, "share": 50, "cations": 12}, "added_cations_1e14_per_cm2": {"Be": 10.88}, "method": "Learned potentials made this structure. NEP89 quenched the two films, and PET-MAD relaxed them, and then, with every mass set to 25 u, melted the middle of the stack at 5000 K, held it at 3200 K for 4.5 ps, cooled it to 1400 K in 9 ps and then to 100 K, and relaxed it. r²SCAN at 500 eV (PAW, Γ point, dipole correction) then relaxed it for up to 12 steps, towards 0.12 eV/Å. Atoms tagged 0 stayed where the potentials put them, and those tagged 2 moved as one body. The undoped stacks' and crystalline oxides' values were calculated beforehand in the DFT code, with the same PAW files. A threshold shift is the vacuum step of a blank, which is the same stack with a layer of HfO₂, less this stack's. The blank's layer has as many cations as this one. What HSE06 adds to the blank is taken from a blank with eight. No cell was tested for whether bonds still join the silica to the hafnia.", "check_against_measurements": "At this dose the method failed its check. With La, Al and Y, mean shifts from the blank were 0.37 V off, where predicting no shift gives 0.29, though the three came out in the measured order. From the stack with no layer, which wasn't the check's zero, they were 0.20 V off. The measured values were interpolated or scaled from other doses, and the other elements and quantities are unchecked at this one. No measured shift was compared for Be.", "limits": "There is no silicon channel, gate metal or fixed charge, and the layer was put at the interface by hand. The potentials have no explicit long-range electrostatics. PET-MAD's energies favour large dipoles more than r²SCAN's do, so it probably exaggerates differences between layers. The slab's free faces can set its gap. The melt's height is fixed by an assumed volume for each oxide, which the added thickness mostly repeats.", "note": "This is one small glass. Its step scatters from glass to glass by 0.6 to 1.2 V, depending on the layer, so only the mean of many is a prediction. A state's shares are as the DFT code divides it among the atoms, and another division would give other shares.", "zero_of_the_shifts": "The blank only adds HfO₂ to HfO₂, which should shift nothing, yet its vacuum step lies 0.41 ± 0.05 V from that of the stack with no layer, for an unknown cause. So the zero of these shifts is unsure by about that much, and those from the blank were mostly more negative than the measured ones. This layer's mean shift is negative from the blank and positive from the stack with no layer, so the calculation doesn't show which way it moves a threshold.", "threshold_shift_of_all_cells_V": {"mean": -0.054, "standard_error": 0.084, "cells": 128, "mean_from_the_stack_with_no_layer": 0.356}, "r2SCAN": {"vacuum_step_hafnia_less_silica_eV": -1.204, "slab_gap_eV": 4.493, "highest_filled_state_shares": {"O": 0.94, "Si": 0.02, "Hf": 0.01, "Be": 0.03}, "lowest_empty_state_shares": {"O": 0.4, "Si": 0.0, "Hf": 0.6, "Be": 0.0}, "threshold_shift_V": -0.551, "largest_force_left_eV_per_angstrom": 0.105, "dopants": {"Be": {"effective_coordination_number": 3.28, "oxygen_bond_angstrom": 1.587, "share_of_its_oxygens_on_Si": 0.53, "share_of_its_oxygens_on_Hf": 0.6}}, "Si_O_Si_bridges": 39, "oxygens_on_one_Si": 18, "O_O_bonds": 0}, "structure_from_the_learned_potentials": {"cell_angstrom": [10.5, 10.5, 28.0], "elements": "O Si O Si O O O O O O Si O Si O O O O Si O Si O O O Si O O Si O O O O Si Si Si O O Si O Si O O O O O O O Si Si Si O Si O Si Si O Si O O O O Si O Si Si O O O O O O Si O O Hf O O Hf Hf Hf Hf O Hf O O Hf O Hf Hf Hf Hf O Hf O O O Hf O O Hf Hf O O O O O O O O O O O Hf Hf O O O O O Hf O Hf Hf O Hf Hf O O O Hf O O O O O O O Hf O O O O O O O O O Be O O Be Be Be O O Be O Be Be O Be Be Be O Be O O Be O", "tags": "011100111010010010100100011001100000111000110001110100000111101111111011211212222112122221111221122112222122121211212221211211122221121111121211111111111111111111111111", "positions_angstrom": [[3.092, 1.121, 7.567], [8.148, 8.388, 10.454], [5.407, 5.924, 9.641], [4.944, 4.51, 13.076], [2.183, 6.984, 5.776], [3.866, 6.94, 7.817], [1.503, 2.175, 9.624], [9.494, 8.372, 9.508], [3.648, 4.356, 12.122], [9.058, 6.115, 8.485], [2.587, 9.848, 11.027], [5.565, 9.463, 7.409], [1.804, 0.98, 8.533], [0.185, 6.525, 10.673], [3.583, 2.873, 5.753], [0.832, 9.074, 6.415], [9.735, 3.39, 10.103], [8.568, 6.41, 6.975], [2.138, 10.241, 9.522], [7.041, 9.083, 7.97], [3.903, 4.361, 8.05], [8.515, 9.525, 11.622], [1.005, 6.893, 8.088], [4.42, 4.039, 6.536], [9.868, 6.897, 6.085], [4.061, 9.272, 11.137], [6.052, 8.026, 14.237], [9.535, 0.22, 5.406], [8.294, 2.97, 8.036], [5.771, 3.18, 13.229], [2.458, 0.513, 12.193], [8.001, 0.454, 5.939], [0.483, 0.132, 6.141], [3.167, 1.306, 5.962], [6.786, 10.088, 5.201], [8.024, 4.979, 6.352], [2.416, 5.158, 11.528], [7.642, 6.905, 10.883], [6.568, 5.636, 10.749], [7.524, 7.674, 7.217], [7.779, 2.079, 5.761], [0.487, 0.898, 7.588], [6.968, 9.043, 9.572], [0.188, 6.054, 16.662], [7.997, 10.326, 7.468], [5.934, 3.531, 6.743], [3.774, 6.914, 6.172], [8.227, 3.023, 9.674], [0.544, 2.79, 10.8], [1.45, 8.758, 11.429], [7.532, 3.424, 6.684], [3.353, 3.436, 16.742], [3.947, 5.738, 8.923], [5.308, 9.598, 5.812], [4.627, 8.132, 5.46], [0.841, 7.464, 6.564], [4.285, 0.281, 5.394], [7.857, 1.556, 10.223], [5.86, 5.545, 12.204], [9.23, 2.465, 14.508], [8.217, 1.2, 14.177], [4.343, 5.45, 5.708], [10.258, 6.956, 9.173], [3.467, 0.86, 13.433], [7.289, 4.243, 10.283], [1.864, 6.369, 12.551], [1.253, 4.074, 11.488], [2.807, 5.77, 10.073], [6.722, 8.907, 15.495], [1.712, 0.873, 5.33], [0.78, 7.41, 11.904], [6.049, 8.868, 12.901], [3.804, 3.039, 20.792], [6.718, 8.132, 17.413], [4.474, 7.659, 14.739], [9.004, 8.286, 22.747], [0.355, 7.325, 15.154], [10.301, 3.034, 22.375], [2.39, 8.287, 21.274], [5.053, 3.035, 22.376], [6.524, 10.035, 20.984], [6.941, 1.201, 17.415], [4.276, 4.884, 14.562], [9.053, 6.534, 20.789], [9.366, 9.798, 18.776], [9.004, 1.288, 22.746], [10.301, 6.534, 22.374], [10.302, 10.034, 22.375], [7.638, 1.285, 21.271], [1.518, 4.551, 17.111], [1.875, 8.539, 15.318], [3.996, 3.223, 18.606], [7.943, 6.518, 17.408], [9.053, 10.034, 20.789], [3.755, 8.288, 22.75], [6.78, 4.678, 17.608], [7.354, 4.408, 15.614], [3.754, 4.792, 22.751], [2.388, 4.788, 21.275], [3.705, 6.569, 18.599], [10.364, 8.144, 18.68], [0.945, 4.785, 22.797], [3.754, 1.288, 22.749], [9.004, 4.787, 22.747], [1.276, 6.537, 20.986], [0.034, 4.656, 18.732], [9.055, 3.035, 20.788], [6.198, 8.284, 22.795], [7.168, 1.513, 15.372], [6.526, 3.034, 20.986], [0.907, 2.665, 17.515], [5.052, 10.034, 22.376], [0.812, 2.344, 14.031], [5.109, 5.052, 18.743], [6.197, 1.285, 22.797], [9.411, 8.286, 15.725], [1.275, 3.035, 20.987], [1.276, 10.037, 20.987], [7.639, 4.785, 21.271], [8.006, 1.231, 19.145], [2.388, 1.286, 21.275], [9.496, 6.363, 18.654], [0.114, 0.87, 18.797], [7.638, 8.286, 21.272], [3.626, 9.954, 18.57], [2.594, 4.752, 19.037], [5.769, 6.225, 16.422], [3.804, 10.036, 20.791], [5.052, 6.534, 22.375], [6.525, 6.535, 20.984], [3.804, 6.538, 20.791], [1.507, 4.02, 15.068], [7.714, 8.444, 19.164], [0.946, 8.285, 22.799], [8.176, 9.995, 17.09], [2.861, 1.409, 19.093], [9.7, 2.772, 18.737], [8.446, 2.885, 17.184], [0.95, 0.713, 14.946], [0.946, 1.284, 22.799], [3.028, 2.303, 14.038], [6.197, 4.784, 22.797], [2.623, 8.251, 19.173], [5.38, 0.094, 17.833], [3.418, 10.23, 14.61], [4.917, 8.137, 18.202], [5.091, 9.707, 12.132], [8.81, 10.172, 14.203], [7.516, 1.277, 12.721], [8.05, 0.645, 11.377], [6.826, 5.772, 15.25], [9.183, 9.164, 13.016], [2.252, 10.488, 17.188], [5.832, 2.828, 17.86], [1.501, 1.229, 17.983], [3.065, 6.14, 16.735], [3.331, 8.688, 14.794], [8.194, 3.131, 15.626], [7.018, 6.757, 14.169], [1.942, 10.241, 15.64], [6.033, 1.817, 12.807], [3.173, 3.63, 15.109], [7.985, 4.734, 19.193], [8.346, 9.376, 15.574], [0.185, 1.917, 12.124], [10.195, 7.862, 13.082], [4.306, 6.172, 15.633], [4.943, 0.733, 12.724]]}, "structure_after_r2SCAN": {"cell_angstrom": [10.5, 10.5, 28.0], "elements": "O Si O Si O O O O O O Si O Si O O O O Si O Si O O O Si O O Si O O O O Si Si Si O O Si O Si O O O O O O O Si Si Si O Si O Si Si O Si O O O O Si O Si Si O O O O O O Si O O Hf O O Hf Hf Hf Hf O Hf O O Hf O Hf Hf Hf Hf O Hf O O O Hf O O Hf Hf O O O O O O O O O O O Hf Hf O O O O O Hf O Hf Hf O Hf Hf O O O Hf O O O O O O O Hf O O O O O O O O O Be O O Be Be Be O O Be O Be Be O Be Be Be O Be O O Be O", "tags": "011100111010010010100100011001100000111000110001110100000111101111111011211212222112122221111221122112222122121211212221211211122221121111121211111111111111111111111111", "positions_angstrom": [[3.092, 1.121, 7.567], [8.214, 8.311, 10.407], [5.442, 5.925, 9.564], [5.112, 4.258, 12.872], [2.183, 6.984, 5.776], [3.866, 6.94, 7.817], [1.552, 2.214, 9.558], [9.571, 8.325, 9.48], [3.733, 4.106, 12.022], [9.058, 6.115, 8.485], [2.757, 9.696, 10.908], [5.565, 9.463, 7.409], [1.804, 0.98, 8.533], [0.259, 6.38, 10.611], [3.583, 2.873, 5.753], [0.832, 9.074, 6.415], [9.755, 3.344, 10.138], [8.568, 6.41, 6.975], [2.167, 10.229, 9.5], [7.041, 9.083, 7.97], [3.903, 4.361, 8.05], [8.687, 9.421, 11.542], [1.005, 6.893, 8.088], [4.42, 4.039, 6.536], [9.868, 6.897, 6.085], [4.229, 9.099, 10.945], [6.398, 7.656, 14.007], [9.535, 0.22, 5.406], [8.294, 2.97, 8.036], [6.009, 2.973, 12.84], [2.707, 0.328, 12.122], [8.001, 0.454, 5.939], [0.483, 0.132, 6.141], [3.167, 1.306, 5.962], [6.786, 10.088, 5.201], [8.024, 4.979, 6.352], [2.499, 4.963, 11.527], [7.708, 6.823, 10.787], [6.609, 5.586, 10.648], [7.524, 7.674, 7.217], [7.779, 2.079, 5.761], [0.487, 0.898, 7.588], [7.025, 9.019, 9.574], [0.593, 5.681, 16.431], [7.997, 10.326, 7.468], [5.934, 3.531, 6.743], [3.774, 6.914, 6.172], [8.258, 2.966, 9.661], [0.573, 2.691, 10.766], [1.672, 8.549, 11.288], [7.532, 3.424, 6.684], [3.783, 3.053, 16.539], [3.947, 5.738, 8.923], [5.308, 9.598, 5.812], [4.627, 8.132, 5.46], [0.841, 7.464, 6.564], [4.285, 0.281, 5.394], [7.929, 1.475, 10.169], [5.864, 5.457, 12.077], [9.66, 2.129, 14.392], [8.579, 0.934, 14.057], [4.343, 5.45, 5.708], [10.286, 6.897, 9.161], [3.855, 0.535, 13.285], [7.302, 4.185, 10.206], [1.956, 6.188, 12.544], [1.294, 3.913, 11.561], [2.843, 5.674, 10.104], [7.119, 8.522, 15.25], [1.712, 0.873, 5.33], [0.94, 7.25, 11.795], [6.273, 8.513, 12.675], [4.322, 2.597, 20.564], [7.186, 7.734, 17.177], [4.842, 7.274, 14.558], [9.522, 7.843, 22.519], [0.717, 6.956, 14.923], [10.819, 2.592, 22.147], [2.908, 7.845, 21.046], [5.571, 2.593, 22.149], [7.042, 9.593, 20.757], [7.373, 0.811, 17.238], [4.576, 4.532, 14.405], [9.571, 6.092, 20.561], [9.84, 9.382, 18.535], [9.522, 0.845, 22.519], [10.819, 6.092, 22.147], [10.82, 9.592, 22.148], [8.156, 0.843, 21.043], [1.944, 4.177, 16.908], [2.236, 8.172, 15.067], [4.442, 2.806, 18.381], [8.38, 6.104, 17.163], [9.571, 9.592, 20.562], [4.273, 7.846, 22.522], [7.234, 4.28, 17.395], [7.798, 4.053, 15.376], [4.272, 4.349, 22.523], [2.906, 4.346, 21.047], [4.202, 6.147, 18.385], [10.847, 7.739, 18.447], [1.463, 4.343, 22.569], [4.272, 0.846, 22.522], [9.522, 4.344, 22.52], [1.794, 6.095, 20.758], [0.497, 4.266, 18.506], [9.573, 2.593, 20.561], [6.716, 7.842, 22.567], [7.52, 1.204, 15.231], [7.044, 2.592, 20.758], [1.385, 2.26, 17.321], [5.57, 9.592, 22.148], [1.227, 1.963, 13.812], [5.583, 4.632, 18.535], [6.715, 0.842, 22.57], [9.794, 7.923, 15.539], [1.793, 2.593, 20.76], [1.794, 9.595, 20.759], [8.157, 4.343, 21.044], [8.497, 0.816, 18.927], [2.906, 0.844, 21.048], [9.943, 5.974, 18.407], [0.588, 0.445, 18.565], [8.156, 7.843, 21.044], [4.081, 9.518, 18.339], [3.069, 4.336, 18.831], [6.177, 5.826, 16.203], [4.322, 9.594, 20.564], [5.57, 6.092, 22.147], [7.043, 6.092, 20.757], [4.322, 6.096, 20.563], [1.878, 3.624, 14.878], [8.22, 7.991, 18.93], [1.464, 7.843, 22.571], [8.578, 9.595, 16.883], [3.324, 0.976, 18.871], [10.181, 2.366, 18.52], [8.893, 2.534, 17.001], [1.352, 0.345, 14.742], [1.464, 0.842, 22.571], [3.462, 1.959, 13.925], [6.715, 4.342, 22.569], [3.109, 7.816, 18.953], [5.83, -0.313, 17.635], [3.827, 9.838, 14.38], [5.395, 7.731, 17.982], [5.36, 9.414, 11.899], [9.154, 9.91, 14.074], [7.843, 1.111, 12.639], [8.308, 0.542, 11.272], [7.22, 5.4, 15.022], [9.442, 8.985, 12.859], [2.708, 10.073, 16.953], [6.276, 2.43, 17.656], [1.973, 0.811, 17.768], [3.469, 5.756, 16.551], [3.702, 8.3, 14.574], [8.677, 2.829, 15.476], [7.372, 6.386, 13.922], [2.334, 9.85, 15.423], [6.344, 1.585, 12.6], [3.557, 3.252, 14.942], [8.463, 4.327, 18.968], [8.733, 9.017, 15.376], [0.312, 1.626, 11.954], [10.374, 7.705, 12.942], [4.692, 5.803, 15.455], [5.293, 0.445, 12.506]]}, "run_times": ["melt and quench of 2 cells with the learned potential PET-MAD, 64 runs (168 atoms): 2,757 to 4,748 s each on 4 vCPUs (AMD EPYC, Intel Xeon).", "r²SCAN relaxation, 128 runs (168 atoms): 110 to 756 s each on 16 vCPUs (AMD EPYC, Intel Xeon).", "HSE06 single point, 4 runs (168 atoms): 396 to 638 s each on 16 vCPUs (AMD EPYC, Intel Xeon)."]}